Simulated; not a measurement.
{"formula": "Mg2BrCl3", "space_group": "R-3m", "property": "point defect", "of": {"defect": "O on Br's site"}, "method": {"name": "HSE06 supercell at one k-point, with the atoms held where r²SCAN+rVV10 left them after a search in PBEsol, and corrected for its size", "program": "VASP 6.6.1, with our DFT code for the band gap and the permittivities, and pydefect 0.10.1 for the correction"}, "notes": ["Charges from +3 to −1 were calculated, in a supercell of 48 atoms whose images lie 10.4 Å apart. There, at one mean-value k-point, away from Γ, VASP relaxed 19 defect structures with PBEsol, and then, with r²SCAN+rVV10, the best at each charge that the defect held. A relaxation stops, often at its first step in the second functional, once it is predicted to gain under 4 meV more in the first or 8 meV in the second, and that gain is counted. One that runs out of steps may have up to 50 meV left. The size correction (after Kumagai and Oba) uses a static permittivity of 3.5 to 6.3 by axis.", "The remaining notes are on the crystal's structure and ground state.", "The gap of a halide in r²SCAN+rVV10 is typically 25 to 35% too narrow, by our tests."], "caution": "Some of these results are doubtful; see the notes after them.", "structure": {"cell": {"a": 7.346, "c": 18.01}, "sites": [["Mg", "3a", 0, 0, 0], ["Mg", "9e", 0.5, 0, 0], ["Br", "6c", 0, 0, 0.2459], ["Cl", "18h", 0.1657, 0.8343, 0.5921]], "relaxed_in": "r²SCAN+rVV10", "starting_structure": "a calculated one from the Alexandria database"}, "values": {"host_band_gap_eV": 6.52, "stable_charges": [1, 0, -1], "transition_levels": [{"charges": "+1/0", "above_valence_band_eV": 1.07, "below_conduction_band_eV": 5.45}, {"charges": "0/-1", "above_valence_band_eV": 1.96, "below_conduction_band_eV": 4.55}]}, "ground_state": {"method": "r²SCAN+rVV10", "program": "our DFT code", "energy_above_hull_meV_per_atom": 5, "magnetic_order": "none"}, "notes_on_the_results": {"notes": ["VASP then ran HSE06 on three of the defect's structures and on the perfect cell, with the atoms held. Those are the states that were stable in r²SCAN or might become so, and the hybrid hasn't tested any other charge. The valence-band top is the perfect cell's highest level, moved by r²SCAN's step from its k-point to the true top, and the gap of 6.5 eV is HSE06's by our DFT code.", "As the Fermi level rises through the gap, the defect's charge goes from +1 to 0, then −1. (+1/0) lies 1.07 eV above the valence-band top and 5.45 eV below the conduction-band bottom. (0/−1) lies 1.96 eV above the valence-band top and 4.55 eV below the conduction-band bottom.", "Counting from the valence-band top, the study from r²SCAN+rVV10's energies, in the same gap, has (+1/0) at 0.83 eV; (0/−1) at 1.97 eV.", "At a charge of −1, it has 3 Mg at 1.91 Å, where Br had 3 Mg at 2.64 Å, and lies 0.9 Å off the site. At a charge of 0, with one unpaired electron and 88% of the atoms' spin on one O, it has 3 Mg at 2.06 Å, where Br had 3 Mg at 2.64 Å, and lies 1.0 Å off the site. At a charge of +1, it has 1 Cl at 1.71 Å and 2 Mg at 2.00 Å, where Br had 3 Mg at 2.64 Å (of which 1 Mg is now 3.65 Å away), and lies 2.4 Å off the site.", "At a charge of +1, HSE06 leaves a force of 0.8 eV/Å, net of any in the perfect cell, on an atom, so that state might gain up to some tenths of an eV by relaxing.", "At a charge of +1 it has moved so far that it is really an interstitial beside a vacancy. Only the nearest neighbours are listed, so longer bonds may be left out.", "HSE06 often makes so wide a gap too narrow, by a few tenths of an eV or, in the widest, by over 2 eV, so levels may lie further from one edge or both than is given, and one just inside the true gap may be missed."], "on_the_method": {"known_error": "Only two deep acceptors' levels were checked, which were 0.06 and 0.13 eV deeper than measured."}}, "run_times": {"this_property": ["Our DFT code, r²SCAN single point, 2 runs (12 atoms): 6 s (3×3×3 k-mesh) and 7 s (5×5×5 k-mesh) on 4 vCPUs.", "Our DFT code, r²SCAN single point with band energies, 3 runs (12 atoms): from 6 s (3×3×3 k-mesh, bands at 3 k-points) to 8 s (4×4×4 k-mesh, bands at 4 k-points) on 4 vCPUs, summing to 22 s.", "Our DFT code, HSE06 single point (12 atoms, 25 k-points): 17 s on 16 vCPUs (Intel Xeon).", "Our DFT code, r²SCAN DFPT Γ-point phonons, permittivity and Born charges with their ground state (12 atoms, 3×3×3 k-mesh, further k-points of its own for the field's response): 21 s on 16 vCPUs (Intel Xeon).", "pydefect, finite-size charge corrections, 20 runs: 2 to 3 s each on 4 vCPUs (AMD EPYC), summing to 42 s.", "Its runs, timed or not, include those on the perfect crystal, and the semilocal search for the defect's structures."]}}